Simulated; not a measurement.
{"formula": "GaAlSb2", "space_group": "P-4m2", "property": "a dopant's or impurity's charge states, levels and formation energy", "of": {"defect": "interstitial Cr"}, "series": ["Guests between the atoms in GaAlSb2 (P-4m2)", "Cr between the atoms in different crystals"], "results": {"r²SCAN+rVV10": {"method": {"name": "r²SCAN+rVV10 supercell at one k-point, searched from several starting structures in PBEsol, corrected for its size, and set against HSE06's band edges, with the energies of the states that are stable or nearly so from a larger supercell of 96 atoms at four k-points", "program": "VASP 6.6.1 for the supercells and the alignment of the band edges, and our DFT code for the host's permittivities, gap in HSE06 and competing phases, with our own scripts for the search, the relaxations and the size correction", "known_error": "As it's run here, against 10 measured levels of interstitials (all in Si or Ge), this method was 0.08 eV off on average, or 7% of the gap (18% at worst), where guessing mid-gap is 27% off. Any that it didn't find in the gap (2) count as at its edge. That passed our mark. The tests of the method as it's run here weren't blind: the calculation, and our rules for which values count, were refined after results on those cases had been seen, though nothing was fitted to them. Formation energies were checked only for 8 interstitial 3d metals in Si, and were 0.43 eV (16%) from measured ones on average, and mostly too low.", "formation_energies": "They are VASP's, all raised by 0.02 eV, which is our DFT code's difference from it on single points at a charge of +1, each with its own elements. That is because VASP's PAW files here are lighter."}, "values": {"host_band_gap_in_HSE06_eV": 1.09, "stable_charges": [1, 0], "further_charges_may_be_stable": true, "transition_levels": [{"charges": "+1/0", "above_valence_band_eV": null, "below_conduction_band_eV": null}], "formation_energy_with_fermi_level_at_valence_band_top_eV": {"+2": 1.1, "+1": 1.09, "0": null}, "formation_energy_with_fermi_level_in_mid_gap_eV": 1.64, "growth_for_these_energies": {"favours_the_defect": "most", "chemical_potentials_from_elements_at_0_K_eV": {"Cr": -0.13}, "in_equilibrium_with": ["solid CrSb from the Materials Project", "solid CrAl (structure by analogy)", "solid AlSb from the Materials Project"]}, "unpaired_electrons": {"+1": 5}}, "bader_charges": {"method": "Bader's partition of r²SCAN+rVV10's density in our DFT code, on VASP's structures and spins, in units of e. They are usually much smaller than formal charges.", "by_the_cell's_charge": {"+1": {"guest": 0.68, "nearest_neighbours": [{"element": "Ga", "count": 2, "mean_charge": 0.29, "in_the_perfect_crystal": 0.4}, {"element": "Al", "count": 2, "mean_charge": 1.76, "in_the_perfect_crystal": 1.84}, {"element": "Sb", "count": 6, "mean_charge": -1.12, "in_the_perfect_crystal": -1.12}]}}}, "second_code": {"method": "Our DFT code repeated the stable states in r²SCAN+rVV10 as single points on VASP's structures and spins, with its own PAW files and its own energies of the elements. It then searched each for a lower electronic state, with the spin free and the atoms held. The structures, the band edges, any change in a larger supercell and any hydrogen-like estimate are taken from the first calculation, so those aren't checked.", "formation_energy_from_the_elements_in_mid_gap": {"VASP_eV": 1.48, "dft_eV": 1.5, "difference_as_percent": 1.6}, "search_by_charge": {"+1": "It found no state more than 0.05 eV lower."}}}, "HSE06": {"method": {"name": "HSE06 supercell at one k-point, with the atoms relaxed from where r²SCAN+rVV10 left them after a search in PBEsol, and corrected for its size, with r²SCAN+rVV10's changes of energy in a larger supercell of 96 atoms at four k-points", "program": "Our DFT code, after the semilocal runs in VASP 6.6.1, with our own scripts for the search, the relaxations and the size correction", "known_error": "As it's run here, against 9 measured levels of interstitials (all in Si or Ge), this method was 0.13 eV off on average, or 12% of the gap (28% at worst), where guessing mid-gap is 26% off. Any that it didn't find in the gap (2) count as at its edge. That missed our pass mark, since it lacked over a fifth of the levels. It gave no value for 1 more. The tests of the method as it's run here weren't blind: the calculation, and our rules for which values count, were refined after results on those cases had been seen, though nothing was fitted to them."}, "values": {"host_band_gap_eV": 1.09, "stable_charges": [1, 0], "further_charges_may_be_stable": true, "transition_levels": [{"charges": "+1/0", "above_valence_band_eV": null, "below_conduction_band_eV": null}]}}, "DD-RSH-CAM": {"method": {"name": "DD-RSH-CAM supercell at one k-point, with the atoms relaxed from where r²SCAN+rVV10 left them after a search in PBEsol, and corrected for its size, with r²SCAN+rVV10's changes of energy in a larger supercell of 96 atoms at four k-points", "program": "Our DFT code, after the semilocal runs in VASP 6.6.1, with our own scripts for the search, the relaxations and the size correction", "known_error": "As it's run here, against 9 measured levels of interstitials (all in Si or Ge), this method was 0.23 eV off on average, or 20% of the gap (54% at worst), and mostly too high, where guessing mid-gap is 26% off. Any that it didn't find in the gap (2) count as at its edge. That missed our pass mark, since it lacked over a fifth of the levels. It gave no value for 1 more. The tests of the method as it's run here weren't blind: the calculation, and our rules for which values count, were refined after results on those cases had been seen, though nothing was fitted to them."}, "values": {"host_band_gap_eV": 1.16, "stable_charges": [1, 0], "further_charges_may_be_stable": true, "transition_levels": [{"charges": "+1/0", "above_valence_band_eV": null, "below_conduction_band_eV": null}]}}}, "agreement": "The functionals r²SCAN+rVV10, HSE06 and DD-RSH-CAM agree that this defect can turn positive (a donor level), and that it is stable at a charge of +1 and 0. A level counts here however deep it is, and needn't dope the crystal. Further charges may be stable in each. No level has a value in two of them. Levels that aren't settled in r²SCAN+rVV10, HSE06 and DD-RSH-CAM are left out of this comparison, and may differ more. These results aren't independent: the hybrids start from r²SCAN+rVV10's structures and spins, or from each other's, and try no other charge, and r²SCAN+rVV10 takes HSE06's band edges.", "formation_energy_from_the_elements_in_mid_gap": {"about": "The guest comes from its element at 0 K, and any atom that it replaces returns to its own, so no compound limits their chemical potentials. The Fermi level is in the middle of HSE06's gap, and each method has its own lowest charge there. The elements have r²SCAN's structures and magnetic orders in each method, but for weak moments and moves worth under 0.05 eV, and any change that r²SCAN found in a larger supercell is added in each. Unless it's noted otherwise, the r²SCAN and rev-vdW-DF2 values are VASP's, shifted by our DFT code's difference from it on single points in r²SCAN. The HSE06 value comes from the same code and supercells as its levels, with no dispersion forces. The rev-vdW-DF2 value comes from single points in VASP on r²SCAN's structures and spins, at each charge within 0.5 eV of the lowest in r²SCAN. HSE06's and rev-vdW-DF2's formation energies haven't been checked against measurements.", "r²SCAN+rVV10": {"program": "VASP, shifted towards our DFT code", "charge": 1, "energy_eV": 1.5}, "HSE06": {"no_value": "It isn't settled in this method."}, "rev-vdW-DF2": {"program": "VASP, shifted towards our DFT code", "charge": 1, "energy_eV": 2.05}, "agreement": {"on_the_sign": "they agree", "spread_eV": 0.55, "spread_as_percent_of_the_mean_size": 31}}, "explaining_quantities": {"about": "These are for the first supercell, and the charges that came out stable, except those whose energy is only an estimate. Each functional relaxes from the last one's structure, and stops once it's predicted to gain under 8 meV more (16 in r²SCAN, after its first step), so distances may be a few hundredths of an Å off its own minimum, or still the last one's. One k-point can split bonds that should be equal, by as much as 6% for a soft centre in a narrow gap, and so a splitting of that size doesn't show a real distortion. A guest's move off its site may be false too. Orbitals are Kohn–Sham ones at the supercell's one k-point, which misses the band edges, and count from that functional's own valence-band top with no correction for the cell's charge, so they aren't transition levels. The nearest atoms needn't all be bonded.", "host_band_edges_on_r²SCAN+rVV10's_structure_with_the_mean_potentials_aligned": {"r²SCAN+rVV10": {"valence_band_top_eV": 0.0, "conduction_band_bottom_eV": 0.73}, "HSE06": {"valence_band_top_eV": -0.23, "conduction_band_bottom_eV": 0.86}}, "host_static_permittivity_in_r²SCAN_principal_values": [13.6, 13.6, 13.6], "r²SCAN+rVV10": {"moments_and_shares": "within VASP's atomic spheres", "by_charge": {"+1": {"no_atom_moved_in_this_functional": true, "nearest_atoms_Å": {"Ga": [2.71, 2.74], "Al": [2.78, 2.79], "Sb": [3.03, 3.04, 3.05, 3.07, 3.09, 3.12]}, "largest_move_of_a_host_atom_Å": 0.1, "the_cell's_moment_μB": 5, "moment_on_the_guest_μB": 3.7, "highest_filled_orbital": {"eV": 0.09, "percent_on_the_guest": 56}, "lowest_empty_orbital": {"eV": 1.17, "percent_on_the_guest": 13}}}}, "HSE06": {"moments_and_shares": "Hirshfeld's and Voronoi's, in our DFT code", "by_charge": {"+1": {"is_settled": false, "nearest_atoms_Å": {"Ga": [2.72, 2.75], "Al": [2.78, 2.79], "Sb": [3.05, 3.06, 3.06, 3.08, 3.1, 3.12]}, "largest_move_of_a_host_atom_Å": 0.11, "the_cell's_moment_μB": 5, "moment_on_the_guest_μB": 4.2, "highest_filled_orbital": {"eV": -0.1, "percent_on_the_guest": 19}, "lowest_empty_orbital": {"eV": 1.56, "percent_on_the_guest": 13}}}}, "DD-RSH-CAM": {"moments_and_shares": "Hirshfeld's and Voronoi's, in our DFT code", "by_charge": {"+1": {"is_settled": false, "nearest_atoms_Å": {"Ga": [2.73, 2.76], "Al": [2.79, 2.79], "Sb": [3.06, 3.06, 3.06, 3.09, 3.1, 3.12]}, "largest_move_of_a_host_atom_Å": 0.12, "the_cell's_moment_μB": 5, "moment_on_the_guest_μB": 4.31, "highest_filled_orbital": {"eV": -0.18, "percent_on_the_guest": 5}, "lowest_empty_orbital": {"eV": 1.58, "percent_on_the_guest": 12}}}}}, "structure": {"host": {"relaxed_in": "r²SCAN+rVV10", "relaxed_by": "our DFT code", "cell": {"a": 4.338, "c": 6.129}, "sites": [["Ga", "1a", 0, 0, 0], ["Al", "1c", 0.5, 0.5, 0.5], ["Sb", "2g", 0, 0.5, 0.2487]], "starting_structure": "an ordered model of a disordered alloy, made by putting other elements into a structure from the Materials Project or the Crystallography Open Database and relaxing it with the learned potential PET-OMat"}, "defect_in_r²SCAN+rVV10": {"supercell_vectors_Å": [[-4.338, -8.677, -6.129], [4.338, -8.677, 6.129], [-8.677, 4.338, 6.129]], "the_16_nearest_atoms_from_the_guest_by_charge_Å": {"+1": [["Ga", -2.23, 0.0, -1.54], ["Ga", 2.27, -0.02, -1.55], ["Al", 0.03, 2.24, 1.65], ["Al", 0.04, -2.24, 1.65], ["Sb", 0.01, 0.0, -3.03], ["Sb", -2.14, -2.16, 0.06], ["Sb", -2.14, 2.17, 0.05], ["Sb", 2.18, 2.17, 0.02], ["Sb", 2.18, -2.19, 0.03], ["Sb", 0.03, 0.0, 3.12], ["Ga", -2.12, -4.35, -1.46], ["Al", 0.01, -2.19, -4.55], ["Ga", -2.12, 4.35, -1.47], ["Al", 0.02, 2.18, -4.56], ["Al", -4.33, 2.14, 1.58], ["Ga", 2.17, 4.34, -1.51]]}}}, "notes": {"on all the methods": ["Charges from +4 to −4 were calculated, in a supercell of 48 atoms whose images lie 11.5 Å apart. There, at one mean-value k-point, away from Γ, VASP relaxed 148 defect structures with PBEsol, and then, with r²SCAN+rVV10, the best at each charge that the defect held. A relaxation stops, often at its first step in the second functional, once it is predicted to gain under 4 meV more in the first or 8 meV in the second (16 after its first step), and that gain is counted. One that runs out of steps may have up to 50 meV left. The size correction (after Kumagai and Oba) uses a static permittivity of 13.6. Of the structures in PBEsol, 72 began from random places, at charges of +2, +1 and 0. An earlier best structure at each such charge was also relaxed further in PBEsol, towards a tolerance of 0.2 meV. Where PBEsol left other forms near the best there, the lowest few were relaxed in r²SCAN+rVV10 too. Last, five in PBEsol began from the best structure of a nearby charge. That stage found no clearly lower state that is counted.", "Only its likeliest places and some random ones were calculated, so a lower one may have been missed.", "A guest that takes a host atom's site, and leaves that atom between the others, can count as this defect too, but the search often misses such forms. The values aren't compared with those of the two as separate defects, which may cost less.", "Only the nearest neighbours are listed, so longer bonds may be left out.", "Every value leaves out spin–orbit coupling, which in r²SCAN+rVV10 narrows the host's gap by 0.21 eV (28%).", "The host was relaxed with its symmetry kept. On a coarser k-mesh that both codes took, VASP's gap with the supercell's PAW files differs from our DFT code's in HSE06 by +0.032 eV (+2.9%), and in DD-RSH-CAM by +0.132 eV (+11.2%). The conduction-band bottom is set by our DFT code's gap, so depths below it from VASP's cells would change by as much against VASP's own.", "DD-RSH-CAM's share of exact exchange comes from the electronic permittivity in r²SCAN, and wasn't made self-consistent. Fitted to the screening in the random-phase approximation on r²SCAN's bands, its inverse range is 1.15 Å⁻¹.", "The search can still miss a lower structure. In 91 settled defects of a random sample, twelve further random starting structures at each charge that they held lowered the least energy at some Fermi level by over 0.1 eV in 11, in r²SCAN's first supercell. The median of those falls was 0.4 eV (17% of the gap), and the largest 1.9 eV. Counting unstable charges too, 27 of 424 states fell by over 0.1 eV. This record's search had one more round than was tested there, and how often that still misses a structure wasn't measured.", "To scale any error here, 0.1 eV is 9.1% of this crystal's gap in HSE06. The tests and other runs of ours that the methods' notes cite mostly used earlier builds of the programs."], "on r²SCAN+rVV10": ["Aligned by the mean electrostatic potential, HSE06's valence-band top lies 0.23 eV below r²SCAN+rVV10's, and its conduction-band bottom 0.13 eV above r²SCAN+rVV10's, whose gap is 0.73 eV with the supercell's settings. Unless it is said below, a deep level stays put while those edges move, so its depth changes by that edge's shift.", "With r²SCAN+rVV10, VASP also relaxed the states that are stable or nearly so in a larger supercell, of 96 atoms whose images lie 15.0 Å apart, and corrected them likewise. That changed their energies by 0.00 eV at +1. In that cell they and the perfect crystal were last relaxed with four k-points in place of one, which by itself changed their energies by up to 0.01 eV. One more state was run in that cell, but at a charge of +2, a carrier that was held in the first cell didn't stay localised there by our test, which can be too strict, so its energy is less sure. One more state was run in that cell, but at a charge of 0 in a form that isn't r²SCAN+rVV10's stable one, a carrier that was held in the first cell didn't stay localised there by our test, which can be too strict, so its energy is less sure. The results include those changes, while the structures are the first cell's. Any other charge takes the change of the nearest one that was repeated. Counting from the valence-band top, the first cell alone gave (+1/0) not settled.", "The level (+1/0) isn't given: a further electron may well be held like the one before it, but this method can't show how deeply. It isn't known whether the defect can turn negative.", "At a charge of +1, with five unpaired electrons and 95% of the atoms' spin on one Cr, it has 2 Ga at 2.71 to 2.74 Å, 2 Al at 2.79 Å and 6 Sb at 3.03 to 3.12 Å.", "These energies put the crystal 4 meV per atom above its competing phases of other formulas, which is within the functional's error, so it is taken as level with them, which narrows the chemical potentials' range or fixes them. From its element at 0 K, whatever else that would form, it costs 0.13 eV less.", "Where Cr has a partly filled d or f shell, its levels are less sure, since r²SCAN misplaces such a shell. At a charge of +3 a state with five unpaired electrons lay lowest in PBEsol, but had some of its charge in a band. So the one that was kept, with three unpaired electrons, may be an excited state, and that charge more stable than it seems.", "These further numbers aren't settled. By r²SCAN+rVV10's own states, at +4, +3, +2, +1, 0, −1, −2, −3 and −4, (+1/0) lies 0.19 eV inside the conduction band.", "These numbers aren't settled, and are only for information. With the Fermi level at the valence-band top, the formation energy came out at 2.17 eV or less at a charge of 0. A bound isn't a run's energy, but that of the next charge with a weakly bound carrier added.", "With the Fermi level at the valence-band top, the formation energy is 2.13 eV at a charge of +3, 4.04 eV at −1, 5.91 eV at −2, 7.76 eV at −3 and 9.51 eV at −4. By these runs those charges are never stable, and in a larger cell the defect may not keep them.", "The chemical potentials rest on energies at 0 K in r²SCAN+rVV10, by our DFT code, of the elements, the host and any competing phases, each relaxed within its symmetry and searched for lower magnetic states in small cells. Those phases were picked from lists of known and predicted crystals by earlier calculations and learned potentials' estimates, so one may have been missed. Unmeasured cells that seem to be only the host with a little of the guest weren't counted.", "The potentials depend on a compound of which our lists have no measured structure. If it isn't really so stable, the defect would usually cost less."], "on HSE06": ["Our DFT code then relaxed the perfect cell and nine of the defect's structures in HSE06, on the same lattice but without dispersion forces. The perfect cell's atoms moved by up to 0.01 Å, which gained 0.00 eV, and the defect's structures were given the same moves beforehand. The valence-band top and the gap of 1.09 eV are HSE06's by our DFT code for the crystal's own cell, whose atoms were relaxed likewise, but on a k-mesh and with its symmetry kept. That hardly changed the gap.", "At each structure's end our DFT code searched for a lower electronic state, with the net spin free. The atoms were held in that search, so it can miss a state that is lower only once they have moved. For the states that count it found none more than 0.03 eV lower.", "With r²SCAN+rVV10, VASP also relaxed the states that are stable or nearly so in a larger supercell, of 96 atoms whose images lie 15.0 Å apart, and corrected them likewise. That changed their energies by 0.00 eV at +1. In that cell they and the perfect crystal were last relaxed with four k-points in place of one, which by itself changed their energies by up to 0.01 eV. One more state was run in that cell, but at a charge of +2, a carrier that was held in the first cell didn't stay localised there by our test, which can be too strict, so its energy is less sure. One more state was run in that cell, but at a charge of 0 in a form that isn't r²SCAN+rVV10's stable one, a carrier that was held in the first cell didn't stay localised there by our test, which can be too strict, so its energy is less sure. HSE06 wasn't run in that cell, and its energies at those charges are given the same changes. Any other charge takes the change of the nearest one that was repeated.", "As the Fermi level rises through the gap, the defect's charge goes from +1 to 0. (+1/0) isn't settled: at a charge of 0, a further electron may well be held like the one before it, but this method can't show by how much. It isn't known whether the defect can turn negative.", "Counting from the valence-band top, the study from r²SCAN+rVV10's energies, in the same gap, has (+1/0) not settled.", "At a charge of +1, with five unpaired electrons and 84% of the atoms' spin on one Cr, it has 2 Ga at 2.72 to 2.75 Å, 2 Al at 2.79 Å and 6 Sb at 3.05 to 3.12 Å.", "The defect's own relaxation in HSE06 gained 0.01 eV at +3, 0.01 eV at +2, 0.01 eV at +1, 0.01 eV at 0, 0.01 eV at −1, 0.04 eV at −2, 0.05 eV at −3 and 0.04 eV at −4.", "Where Cr has a partly filled d or f shell, its levels are less sure, since its starting structures and spins come from semilocal functionals, and a hybrid too can misplace such a shell.", "These further numbers aren't settled. By HSE06's own states, at +3, +2, +1, 0, −1, −2, −3 and −4, (+1/0) lies 0.31 eV inside the conduction band. The energy of so spread an electron depends on the cell. At its one k-point, the perfect crystal's lowest empty level lies 0.74 eV above the conduction-band bottom, and the electron gains up to 0.09 eV by exchange with itself."], "on DD-RSH-CAM": ["Our DFT code then relaxed the perfect cell and nine of the defect's structures in DD-RSH-CAM, on the same lattice but without dispersion forces. The perfect cell's atoms moved by up to 0.02 Å, which gained 0.02 eV, and the defect's structures were given the same moves beforehand. The valence-band top and the gap of 1.16 eV are DD-RSH-CAM's by our DFT code for the crystal's own cell, whose atoms were relaxed likewise, but on a k-mesh and with its symmetry kept. That narrowed the gap by 0.01 eV. DD-RSH-CAM's share of exact exchange falls from 100% at short range to 8% at long range, which is the inverse of the crystal's electronic permittivity, and is half way between at 0.4 Å.", "At each structure's end our DFT code searched for a lower electronic state, with the net spin free. The atoms were held in that search, so it can miss a state that is lower only once they have moved. At a charge of 0 the state that counts is that search's, with six unpaired electrons, and lies 0.10 eV below the state with four unpaired electrons from which the search began, which is part of its gain on relaxing.", "With r²SCAN+rVV10, VASP also relaxed the states that are stable or nearly so in a larger supercell, of 96 atoms whose images lie 15.0 Å apart, and corrected them likewise. That changed their energies by 0.00 eV at +1. In that cell they and the perfect crystal were last relaxed with four k-points in place of one, which by itself changed their energies by up to 0.01 eV. One more state was run in that cell, but at a charge of +2, a carrier that was held in the first cell didn't stay localised there by our test, which can be too strict, so its energy is less sure. One more state was run in that cell, but at a charge of 0 in a form that isn't r²SCAN+rVV10's stable one, a carrier that was held in the first cell didn't stay localised there by our test, which can be too strict, so its energy is less sure. DD-RSH-CAM wasn't run in that cell, and its energies at those charges are given the same changes. Any other charge takes the change of the nearest one that was repeated.", "As the Fermi level rises through the gap, the defect's charge goes from +1 to 0. (+1/0) isn't settled: at a charge of 0, a further electron may well be held like the one before it, but this method can't show by how much. It isn't known whether the defect can turn negative.", "Counting from the valence-band top, the study from r²SCAN+rVV10's energies, in HSE06's gap of 1.1 eV, has (+1/0) not settled.", "At a charge of +1, with five unpaired electrons and 86% of the atoms' spin on one Cr, it has 2 Ga at 2.73 to 2.76 Å, 2 Al at 2.79 Å and 6 Sb at 3.06 to 3.12 Å.", "In DD-RSH-CAM some of the charge is in a band at a charge of +3, so that state is left out.", "The defect's own relaxation in DD-RSH-CAM gained 0.04 eV at +2, 0.01 eV at +1, 0.13 eV at 0, 0.03 eV at −1, 0.10 eV at −2, 0.19 eV at −3 and 0.30 eV at −4.", "Where Cr has a partly filled d or f shell, its levels are less sure, since its starting structures and spins come from semilocal functionals, and a hybrid too can misplace such a shell.", "These further numbers aren't settled. By DD-RSH-CAM's own states, at +3, +2, +1, 0, −1, −2, −3 and −4, (+1/0) lies 0.16 eV inside the conduction band. The energy of so spread an electron depends on the cell. At its one k-point, the perfect crystal's lowest empty level lies 0.66 eV above the conduction-band bottom, and the electron gains up to 0.14 eV by exchange with itself."]}, "run_times": ["HSE06 single point, with a search for lower states, in our DFT code (48 atoms): 224 s on 8 vCPUs (AMD EPYC).", "HSE06 relaxation, with a search for lower states, in our DFT code, 10 runs (48 to 49 atoms): 430 to 1,513 s each on 8 vCPUs (AMD EPYC, Intel Xeon).", "HSE06 band edges of the host in our DFT code, 2 runs (4 atoms): 9 to 11 s each on 16 vCPUs (AMD EPYC).", "HSE06 relaxation of the host's own cell in our DFT code (4 atoms): 20 s on 8 vCPUs (Intel Xeon).", "DD-RSH-CAM single point, with a search for lower states, in our DFT code (48 atoms): 309 s on 8 vCPUs (AMD EPYC).", "DD-RSH-CAM relaxation, with a search for lower states, in our DFT code, 11 runs (48 to 49 atoms): 219 to 2,152 s each on 8 vCPUs (AMD EPYC, Intel Xeon).", "DD-RSH-CAM band edges of the host in our DFT code, 2 runs (4 atoms): 13 to 17 s each on 16 vCPUs (AMD EPYC).", "DD-RSH-CAM relaxation of the host's own cell in our DFT code (4 atoms): 11 s on 8 vCPUs (AMD EPYC).", "HSE06 single point of a reference in our DFT code (2 atoms): 29 s on 8 vCPUs (AMD EPYC).", "r²SCAN+rVV10 single point, with a search for lower states, in our DFT code, 2 runs (48 to 49 atoms): 53 to 238 s each on 8 vCPUs (AMD EPYC, Intel Xeon).", "r²SCAN+rVV10 single point of a reference in our DFT code (2 atoms): 6 s on 8 vCPUs (AMD EPYC)."]}